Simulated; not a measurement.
{"formula": "Zr6MoIn", "space_group": "R-3", "property": "relaxed structure and formation energy", "method": {"name": "r²SCAN", "program": "dft", "known_error": "On alloys and other crystals with few anions or none in our tests, it missed measured formation enthalpies by 0.05 eV per atom and volumes by 1.5% on average. Its competing phases and elements may have used any of our builds. Put on one zero, their energies agreed within 0.13 meV per atom in nine of ten, but about one magnetic run in fifty ended in another state."}, "notes": ["The hull is built from a list of measured and predicted phases of these elements, in the same method. Most of those were relaxed by a learned potential and then loosely by DFT, which in a few left the potential's cell as it was.", "In our tests the cohesive energies of 22 transition metals missed by 0.4 eV per atom on average, and a compound carries its elements' errors in proportion.", "The states at the Fermi level are averaged over about 0.1 eV.", "The formation energy is relative to ω-Zr (lower in r²SCAN than its usual form), bcc Mo and tetragonal In.", "Our list of phases has no other structure of this formula, so none was compared."], "values": {"formation_energy_eV_per_atom": -0.069, "energy_above_hull_meV_per_atom": 104, "cohesive_energy_eV_per_atom": 5.34, "band_gap_eV": 0.0, "states_at_fermi_level_per_eV_per_atom": 0.96, "unenhanced_sommerfeld_coefficient_mJ_per_K2_per_mol_of_atoms": 2.27, "density_g_per_cm3": 7.17, "volume_Å3_per_atom": 21.96, "magnetic_order": "none", "dimensions_of_bonding": 3, "is_polar": false, "nearest_neighbours_Å": {"Zr–Mo": 2.79, "Zr–In": 3.14}, "neighbours": {"Zr": "2 Mo at 2.79 and 3.46 Å, 8 Zr (2 at 2.83 to 2.91 and 6 at 3.29 to 3.36 Å) and 2 In at 3.14 and 3.18 Å", "Mo": "12 Zr (6 at 2.79 and 6 at 3.46 Å) [distorted icosahedron]", "In": "12 Zr (6 at 3.14 and 6 at 3.18 Å)"}, "lowest_mixture_of_other_formulas": [{"formula": "Zr3In", "space_group": "Pm-3m", "share_of_atoms": 0.5, "formation_energy_eV_per_atom": -0.298, "structure_is_from": "the Materials Project"}, {"formula": "Zr", "share_of_atoms": 0.312}, {"formula": "ZrMo2", "space_group": "Fd-3m", "share_of_atoms": 0.188, "formation_energy_eV_per_atom": -0.13, "structure_is_from": "the Materials Project"}], "energy_above_that_mixture_meV_per_atom": 104}, "structure": {"cell": {"a": 8.184, "c": 9.086}, "sites": [["Zr", "18f", 0.0176, 0.2404, 0.2244], ["Mo", "3a", 0, 0, 0], ["In", "3b", 0, 0, 0.5]], "relaxed_in": "r²SCAN", "before_relaxation": {"source": "a calculated one from the Alexandria database", "space_group": "R-3", "cell": {"a": 8.155, "c": 9.148}, "sites": [["Zr", "18f", 0.014, 0.2414, 0.2288], ["Mo", "3a", 0, 0, 0], ["In", "3b", 0, 0, 0.5]]}}, "notes_on_the_results": {"notes": ["DFT reaches this structure both by itself and after a learned potential has taken the relaxation's first steps. No distortion of lower symmetry was looked for, except any that an order of spins or orbitals brings, so the crystal may be unstable against one.", "No lower state came from starting with parallel or opposed spins."]}, "run_times": {"relaxation_and_ground_state": ["The learned potential PET-MAD, first guess at the structure, which DFT may not use (8 atoms): 13 s on 4 vCPUs (AMD EPYC).", "r²SCAN single point, 10 runs (8 atoms): from 8 s (196 k-points, light settings) to 39 s (540 k-points) on 4 vCPUs (Intel Xeon), summing to 3.6 min.", "r²SCAN single point, 8 runs (spin-polarised, light settings): from 9 s (16 atoms, 98 k-points) to 58 s (8 atoms, 196 k-points) on 16 vCPUs (Intel Xeon), summing to 3.0 min.", "r²SCAN relaxation (8 atoms, 250 k-points, 8 steps): 16 s on 16 vCPUs (Intel Xeon).", "r²SCAN relaxation (8 atoms, 81 k-points, 4 steps): 16 s on 4 vCPUs (Intel Xeon).", "r²SCAN single point with band energies (8 atoms, 250 k-points, bands at 222 k-points): 11 s on 16 vCPUs (Intel Xeon).", "Together these used 72 vCPU-minutes."]}}